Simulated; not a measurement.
{"formula": "CH4FrN3", "space_group": "Pnma", "property": "relaxed structure and formation energy", "method": {"name": "r²SCAN+rVV10", "program": "dft", "known_error": "On molecular and organic crystals with hydrogen in our tests, none with a Hubbard U, it put 14 formation energies 0.1 eV per atom below their measured enthalpies, and made volumes 5% too small, on average."}, "notes": ["The values with spin–orbit coupling rest on a further run, with no atom moved. All the others leave it out.", "The hull is built from a list of measured and predicted phases of these elements, in the same method. Most of those were relaxed by a learned potential and then loosely by DFT, which in a few left the potential's cell as it was.", "The formation energy leaves out zero-point energy, which matters with so much hydrogen, and in our tests those of compounds rich in N–H bonds lay 0.06 to 0.19 eV per atom below their measured enthalpies.", "The groups are judged by their atoms' distances, and leave out bonds to metals.", "A label such as N1 counts that element's sites, in the structure's order.", "Our list of phases has no other structure of this formula, so none was compared.", "Nearly all the compounds of Fr from which the hull is built are copies of like elements' compounds, so a missing competing phase is likelier than usual.", "Francium has no stable isotope, so this crystal is radioactive.", "The gap in r²SCAN+rVV10 is typically 20 to 30% too narrow, by our tests."], "structure": {"cell": {"a": 7.154, "b": 7.262, "c": 7.911}, "sites": [["Fr", "4c", 0.0133, 0.25, 0.0829], ["C", "4c", 0.114, 0.25, 0.6319], ["N", "4c", 0.4725, 0.25, 0.9864], ["N", "8d", 0.1735, 0.0835, 0.6814], ["H", "8d", 0.0641, 0.6294, 0.5443], ["H", "8d", 0.2225, 0.6025, 0.268]], "relaxed_in": "r²SCAN+rVV10", "before_relaxation": {"source": "a guess, made by putting other elements into another crystal's structure, with its cell estimated from like compounds, by learned potentials and a fit to DFT's volumes", "space_group": "Pnma", "cell": {"a": 7.357, "b": 7.295, "c": 8.117}, "sites": [["Fr", "4c", 0.0186, 0.25, 0.085], ["C", "4c", 0.1179, 0.25, 0.6316], ["N", "4c", 0.476, 0.25, 0.9821], ["N", "8d", 0.176, 0.082, 0.6785], ["H", "8d", 0.0649, 0.6297, 0.5366], ["H", "8d", 0.2216, 0.5965, 0.2637]]}}, "values": {"formation_energy_eV_per_atom": -0.393, "energy_above_hull_meV_per_atom": 0, "band_gap_eV": 4.22, "gap_is_direct": false, "least_direct_gap_eV": 4.24, "density_g_per_cm3": 4.54, "volume_Å3_per_atom": 11.42, "magnetic_order": "none", "formation_energy_with_spin_orbit_eV_per_atom": -0.393, "band_gap_with_spin_orbit_eV": 4.23, "least_direct_gap_with_spin_orbit_eV": 4.26, "covalent_groups_of_non_metals_per_formula_unit": {"CH4N3": 1}, "dimensions_of_bonding": 3, "is_polar": false, "nearest_neighbours_Å": {"N–H": 1.02, "C–N": 1.34, "Fr–C": 3.32}, "neighbours": {"Fr": "1 C at 3.32 Å and 10 N at 3.34 to 3.59 Å [1 more C at 3.64 Å]", "C": "3 N (2 at 1.34 and 1 at 1.38 Å) and 1 Fr at 3.32 Å", "N1": "2 H at 1.02 Å (118° apart), 1 C at 1.38 Å and 2 Fr at 3.37 and 3.42 Å", "N2": "1 H at 1.02 Å, 1 C at 1.34 Å and 4 Fr at 3.34 to 3.59 Å", "H1": "1 N at 1.02 Å, facing 1 N at 2.04 Å (N–H···N 170°)", "H2": "1 N at 1.02 Å, facing 1 N at 2.47 Å (N–H···N 160°)"}, "shortest_distances_of_other_pairs_Å": {"Fr–Fr": 3.87}, "lowest_mixture_of_other_formulas": [{"formula": "NH3", "space_group": "P2_13", "share_of_atoms": 0.444, "formation_energy_eV_per_atom": -0.365, "structure_is_from": "the Materials Project"}, {"formula": "Fr2CN2", "space_group": "C2/m", "share_of_atoms": 0.278, "formation_energy_eV_per_atom": -0.549, "structure_is_by_analogy": true}, {"formula": "C3H6N6", "space_group": "P2_1/c", "share_of_atoms": 0.278, "formation_energy_eV_per_atom": -0.23}], "energy_above_that_mixture_meV_per_atom": -15}, "notes_on_the_results": {"notes": ["DFT reaches this structure both by itself and after a learned potential has taken the relaxation's first steps. No distortion of lower symmetry was looked for, except any that an order of spins or orbitals brings, so the crystal may be unstable against one.", "The formation energy is relative to bcc Fr (a calculated form, as the solid has never been made), graphite, N₂ molecules and H₂ molecules.", "The relaxed crystal is itself among the listed phases, one built by analogy with a form of CsCN₃H₄.", "No moments survive from a start with parallel spins.", "The band gap is indirect, from a point near k = (0, 0.25, 0) to Γ. At their nearest, the two edges' k-points lie 0.22 Å⁻¹ apart. The least direct gap lies at Γ. Here k is in the reciprocal axes of the conventional cell."]}, "run_times": {"relaxation_and_ground_state": ["The learned potential PET-MAD, first guess at the structure, which DFT may not use (36 atoms): 15 s on 4 vCPUs (AMD EPYC).", "r²SCAN+rVV10 single point, 3 runs (36 atoms): from 9 s (96 k-points) to 46 s (24 k-points, spin-polarised) on 16 vCPUs, summing to 1.7 min.", "r²SCAN+rVV10 single point (36 atoms, 3×3×3 k-mesh): 38 s on 4 vCPUs (Intel Xeon).", "r²SCAN+rVV10 relaxation, 3 runs (36 atoms): from 45 s (36 k-points, 2 steps) to 93 s (24 k-points, 10 steps) on 16 vCPUs (Intel Xeon), summing to 3.6 min.", "r²SCAN+rVV10 single point with band energies, 2 runs (36 atoms, 36 k-points): 13 s (bands at 35 k-points) and 23 s (bands at 11 k-points) on 16 vCPUs (Intel Xeon).", "r²SCAN+rVV10+SOC single point with band energies (36 atoms, 3×3×3 k-mesh, bands at 10 k-points): 2.0 min on 16 vCPUs (Intel Xeon).", "Together these used 2.2 vCPU-hours."]}}